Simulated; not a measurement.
{"title": "Diffusion of Cu through Nb, as an interstitial", "series": ["Cu in elemental metals, between the sites", "Guests in Nb, between the sites"], "method": "Plane-wave PAW DFT in our DFT code, in a neutral periodic cell of the ideal crystal, of fixed size, at 0 K, with no zero-point energy or spin–orbit coupling. The learned potential PET-OMat-S 1.0 proposed starting structures, and gives none of the values. r²SCAN relaxed them with quicker settings: a 2×2×2 k-mesh, a smearing of 0.2 eV, coarser grids, larger cores for a host's late metals, and plane waves that fade out around 390 eV. r²SCAN's energies are single points at those structures, on a 5×5×5 mesh (interpolated from a coarser one) with that cutoff at 450 eV and a search for lower electronic and magnetic states, and are extrapolated from a smearing of 0.1 eV to none. PBEsol, RPBE and optB86b-vdW gave single points on the coarse mesh, with spin only where r²SCAN has moments and with those structures stretched to each one's own lattice, and take r²SCAN's correction for the mesh.", "search": "The potential found 3 forms and tried 19 paths between them. r²SCAN then made 10 relaxations, screened the saddles that could matter by single points, and made 8 climbing-image elastic bands, from bent starts. No saddle's vibrations were calculated. The search lets the guest push out a host atom that stays near, but adds no other defect to the ideal crystal. This is diffusion through the perfect lattice, while in a real film grain boundaries are often much faster.", "definitions": "The migration barrier is the highest saddle of the lowest path found on which the guest can travel without end, over the defect's lowest form. The highest saddle over the guest's own element is the solution energy plus the barrier. The guest comes from face-centred cubic Cu. A relaxation volume is by how much the defect would swell a free crystal, and directions are on the conventional cell's three axes.", "known_errors": "Against measurements, the main method's activation energies, by the lower of both routes, were 24% off on average (0.28 eV, and at worst 56% too low, for Ni in Zr) for 5 fast diffusers in Ti and Zr. Differences between guests in one host were off by 0.26 eV, which is 26% of their mean size, and 6 of the 6 over 0.3 eV had the right sign. That misses our mark for the values. The barrier wasn't checked apart from the other terms. In tests, a final mesh 1.6 times as dense moved 9 barriers by 0.01 eV on average (0.4% of their size, and 0.03 eV at most), and 21 vacancies' formation energies by 0.03 eV on average (1.4% of their size, and 0.13 eV at most). Cells of twice the size moved 14 barriers by 0.09 eV on average (3.0% of their size, and 0.39 eV at most), and 12 vacancies' formation energies by 0.07 eV on average (2.3% of their size, and 0.29 eV at most). VASP in our DFT code's place moved 7 barriers by 0.01 eV on average (0.3% of their size, and 0.02 eV at most), and 4 vacancies' formation energies by 0.01 eV on average (0.3% of their size, and 0.02 eV at most). The search can miss a lower path or form. Of 53 routes that a test searched again, twice as hard and with other potentials, 4 ended with a saddle or a resting form over 0.1 eV lower, and 2 with one that much higher, by up to 23% of the barrier. ", "host": {"name": "Nb", "structure": "body-centred cubic", "space_group": "Im-3m (229)", "r²SCAN lattice constants, Å": [3.304, 3.304, 3.304], "r²SCAN bulk modulus, GPa": 175, "supercell": "108 sites, at least 14.02 Å from their images"}, "values": {"migration barrier, eV": {"r²SCAN": 0.04, "PBEsol": 0.04, "RPBE": 0.04, "optB86b-vdW": 0.04}, "solution energy, eV": {"r²SCAN": 2.72, "PBEsol": 3.05, "RPBE": 2.85, "optB86b-vdW": 2.98}, "highest saddle over the guest's own element, eV": {"r²SCAN": 2.76, "PBEsol": 3.09, "RPBE": 2.89, "optB86b-vdW": 3.02}, "highest saddle over the guest on a host's site, eV": {"r²SCAN": 2.36, "PBEsol": 2.7, "RPBE": 2.53, "optB86b-vdW": 2.64}, "directions": "That barrier is for travel in all three dimensions.", "agreement": "r²SCAN, PBEsol, RPBE and optB86b-vdW put the migration barrier from 0.04 to 0.04 eV."}, "rates": {"about": "Each is log₁₀ of a rate in s⁻¹, as ν exp(−E/kT) with that functional's energy. ν is 1.8 THz, the frequency in a sine-shaped well of the limiting hop's r²SCAN height, length and mass. That leaves out the entropy and the number of equivalent hops, which can add two or more decades, and an error of 0.1 eV is 0.75 decades at 400 °C. Where the barrier is under a few kT, this law doesn't hold.", "one interstitial's passages over the highest saddle": {"100 °C": {"r²SCAN": 11.7, "PBEsol": 11.7, "RPBE": 11.7, "optB86b-vdW": 11.7}, "400 °C": {"r²SCAN": 11.9, "PBEsol": 11.9, "RPBE": 11.9, "optB86b-vdW": 12.0}, "800 °C": {"r²SCAN": 12.0, "PBEsol": 12.1, "RPBE": 12.1, "optB86b-vdW": 12.1}}}, "the lowest form, in r²SCAN": {"form": "The guest lies off the sites, 1.26 Å from the nearest. Empty or shared site: Nb (1.3 Å from the guest). An atom of Nb lies off the sites, 2.27 Å from the guest.", "guest's nearest atoms' distances, Å": {"Nb": [2.27, 2.4, 2.4, 2.65, 2.65]}, "guest's Bader charge, e": -1.1, "guest's Bader volume, Å³": 15.8, "guest's moment, μB": 0.0, "relaxation volume, Å³": 19.3, "atoms around the guest (x y z from it, Å)": "Nb 1.61 0.01 -1.61; Nb -0.97 -1.97 0.97; Nb -0.96 1.98 0.97; Nb -2.50 0.00 -0.88; Nb 0.88 0.00 2.50; Nb -0.70 -1.63 -2.51; Nb 2.51 1.64 0.70; Nb 2.52 -1.63 0.71; Nb -0.70 1.64 -2.52; Nb -2.44 0.00 2.45"}, "the highest saddle, in r²SCAN": {"on a hop in which": "the guest moves 1.08 Å", "guest's nearest atoms' distances, Å": {"Nb": [2.29, 2.31, 2.52, 2.59, 2.73, 2.83]}, "guest's Bader charge, e": -1.12, "guest's Bader volume, Å³": 15.7, "guest's moment, μB": 0.0, "relaxation volume, Å³": 19.3, "atoms around the guest (x y z from it, Å)": "Nb 1.68 -1.36 -0.76; Nb -0.94 1.16 1.76; Nb -0.64 0.84 -2.29; Nb -2.38 -0.89 -0.47; Nb 1.06 2.47 -0.46; Nb -0.58 -2.50 1.19; Nb 2.68 0.76 1.17; Nb 1.03 -0.85 2.82; Nb -0.55 -2.51 -2.11; Nb -2.26 2.43 -0.42"}, "path": {"about": "Energies here are r²SCAN's with the quicker settings, over form A, which is the lowest with the final ones. These hops can be repeated without end, and each round advances the guest by 0.95 Å along [1 -1 1] on average.", "forms": {"A": {"energy, eV": 0.0, "form": "The guest lies off the sites, 1.26 Å from the nearest. Empty or shared site: Nb (1.3 Å from the guest). An atom of Nb lies off the sites, 2.27 Å from the guest."}}, "hops": [{"from": "A", "to": "A", "in which": "the guest moves 1.08 Å", "top, eV": 0.04}]}, "run_times": ["r²SCAN relaxation of the perfect supercell, in our DFT code (108 atoms): 98 s on 16 vCPUs (AMD EPYC).", "r²SCAN single points at the full cutoff, on the fine mesh with a search for lower electronic states, and on the coarse mesh, in our DFT code, 3 runs (108 to 109 atoms): 847 to 1,495 s each on 16 vCPUs (AMD EPYC).", "single points in PBEsol, RPBE, optB86b-vdW, in our DFT code, 2 runs (108 to 109 atoms): 233 to 674 s each on 8 vCPUs (AMD EPYC).", "relaxations of a reference crystal or molecule in each functional, in our DFT code, 4 runs (1 atoms): 4 to 11 s each on 8 vCPUs (AMD EPYC).", "a search for forms and paths with the learned potential PET-OMat-S 1.0, which only proposes structures (109 atoms): 251 s on 8 vCPUs (Intel Xeon).", "a stretch of the search for the lowest path, which is many r²SCAN relaxations and elastic bands, in our DFT code, 4 runs (109 atoms): 1,735 to 3,805 s each on 16 vCPUs (AMD EPYC)."]}